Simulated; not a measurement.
{"formula": "C6H3N3O2S", "space_group": "P2_1/c", "property": "band gap", "method": {"name": "HSE06, without phonons or spin–orbit coupling, but for the values that name the coupling", "program": "dft", "known_error": ""}, "notes": ["HSE06's band edges were sought on its k-mesh, at points where the ground state's bands lie at or near their edges, and where its own levels pointed to a narrower gap. So a place that symmetry doesn't fix is usually taken from those bands, and is only rough.", "Coordinates of k are in the reciprocal axes of the conventional cell."], "values": {"band_gap_eV": 3.03, "gap_type": "indirect, but nearly direct", "valence_top_at": "zone-boundary point k = (0.5, 0, 0)", "conduction_bottom_at": "near k = (0.4, 0.06, 0.08)", "least_direct_gap_eV": 3.04, "least_direct_gap_at": "zone-boundary point k = (0.5, 0, 0)", "band_gap_with_spin_orbit_eV": 3.03}, "structure": {"cell": {"a": 4.596, "b": 9.771, "c": 14.515, "beta": 97.39}, "sites": [["C", "4e", 0.0194, 0.1591, 0.4135], ["C", "4e", 0.1058, 0.6072, 0.176], ["C", "4e", 0.1103, 0.7216, 0.5533], ["C", "4e", 0.3449, 0.6606, 0.6059], ["C", "4e", 0.3452, 0.672, 0.2293], ["C", "4e", 0.4614, 0.7132, 0.6934], ["H", "4e", 0.3517, 0.1618, 0.7682], ["H", "4e", 0.4408, 0.5704, 0.5787], ["H", "4e", 0.4348, 0.6309, 0.2962], ["O", "4e", 0.1548, 0.5746, 0.4318], ["O", "4e", 0.2297, 0.2043, 0.0768], ["N", "4e", 0.0047, 0.6628, 0.4636], ["N", "4e", 0.024, 0.5086, 0.8004], ["N", "4e", 0.2395, 0.0815, 0.4545], ["S", "4e", 0.2766, 0.5437, 0.884]], "relaxed_in": "r²SCAN+rVV10", "starting_structure": "a measured one from the Crystallography Open Database"}, "ground_state": {"method": "r²SCAN+rVV10", "program": "dft", "energy_above_hull_meV_per_atom": 465, "band_gap_eV": 2.37, "magnetic_order": "none"}, "notes_on_the_results": {"notes": ["At their nearest, the two edges' k-points lie 0.14 Å⁻¹ apart.", "Spin–orbit coupling doesn't change the gap in r²SCAN on this structure, and so is taken not to change HSE06's."]}, "run_times": {"this_property": ["HSE06 single point with band energies (60 atoms, 20 k-points, bands at 8 k-points): 43 s on 32 vCPUs (Intel Xeon).", "r²SCAN single point, 2 runs (60 atoms): 11 s (20 k-points) and 34 s (72 k-points) on 16 vCPUs (Intel Xeon).", "r²SCAN single point with band energies, 3 runs (60 atoms, 20 k-points): from 25 s (bands at 40 k-points) to 40 s (bands at 56 k-points) on 16 vCPUs (Intel Xeon), summing to 91 s.", "r²SCAN+SOC single point with band energies (60 atoms, 20 k-points, with a search for the band edges over many further k-points): 33 s on 16 vCPUs (Intel Xeon).", "Together these used 68 vCPU-minutes.", "Of these, the runs added for a study of the band edges with spin–orbit coupling (methods run: r²SCAN, r²SCAN+SOC) used 45 vCPU-minutes.", "A calculation may also rest on runs that weren't added for it."]}}